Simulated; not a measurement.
{"formula": "MnI2Br5", "space_group": "I4", "property": "magnetic ground state among collinear orders", "method": {"name": "r²SCAN+rVV10", "program": "dft", "known_error": "On oxides and halides that come out as metals without a U in our tests, it told rightly whether a magnet has a net moment or is an antiferromagnet in 25 of 44, and gave moments to 32 of 38 that have no magnetic order. Its competing phases and elements may have used any of our builds. Put on one zero, their energies agreed within 0.13 meV per atom in nine of ten, but about one magnetic run in fifty ended in another state."}, "notes": ["The moments are spins alone, and a site's is that within a sphere whose radius is about 0.4 of its atom's shortest bond.", "A label such as Br1 counts that element's sites, in the structure's order.", "The values with spin–orbit coupling rest on a further run, with no atom moved and the spins started along c. All the others leave it out.", "Plain r²SCAN's moments in the antiferromagnetic metals that we tested were about right where the measured ones are large, but 1 to 2 μB too high where those are about 2 μB or less. Plain r²SCAN also gives moments, small or large, to many metals that have no magnetic order.", "Without a U, r²SCAN+rVV10 can turn an insulating oxide or halide with moments into a metal."], "caution": "Some of these results are doubtful; see the notes after them.", "structure": {"cell": {"a": 9.014, "c": 6.546}, "sites": [["Mn", "2a", 0, 0, 0], ["I", "4b", 0, 0.5, 0.1191], ["Br", "2a", 0, 0, 0.6339], ["Br", "8c", 0.1429, 0.7622, 0.129]], "relaxed_in": "r²SCAN+rVV10", "starting_structure": "a calculated one from the Alexandria database"}, "values": {"magnetic_order": "antiferromagnetic", "kind_of_order_is_decided_in_this_method": true, "net_moment_μB_per_formula_unit": 0.0, "site_moments_μB": {"Mn": [4.23, -4.23], "Br1": [0.05, -0.05]}, "with_spin_orbit": {"sizes_of_spin_moments_μB": {"Mn": 4.23}}, "without_it_on_the_same_k_points": {"sizes_of_spin_moments_μB": {"Mn": 4.23}}, "list_of_orders": [{"order": "the ground state's order (spins opposed in all of the Mn–Mn pairs at 6.54 Å and half at 7.17 Å)", "energy_meV_per_magnetic_atom": -5.8}, {"order": "spins opposed in none of the Mn–Mn pairs at 6.54 Å and half at 7.17 Å", "energy_meV_per_magnetic_atom": -4.0}, {"order": "spins opposed in none of the Mn–Mn pairs at 6.54 Å and all at 7.17 Å", "energy_meV_per_magnetic_atom": -0.8}, {"order": "parallel spins", "energy_meV_per_magnetic_atom": 0}]}, "ground_state": {"method": "r²SCAN+rVV10", "program": "dft", "energy_above_hull_meV_per_atom": 96}, "notes_on_the_results": {"notes": ["By their coarse meshes of k-points, the list's energies can be several meV off.", "The crystal's relaxation moved far from the starting structure.", "Spins are opposed in all of the Mn–Mn pairs at 6.55 Å and in half at 7.17 Å. The spins form alternating (101) layers, 5.3 Å apart. With its spins parallel, the net moment is 5.00 μB per formula unit, which counts the spin outside the spheres too.", "This is the lowest state found from seven collinear starts. The list's distances and energies, per Mn, are from rougher runs with fewer k-points, on the structure relaxed from parallel spins. With the two compared states relaxed and with the full k-points, this state lies 6.8 meV per Mn below parallel spins.", "By our own fit to the orders' energies, the couplings compete. So a non-collinear order, which this search leaves out, may be lower.", "Spin–orbit coupling takes the ground state's density of states at the Fermi level from 0.26 to 0.20 per eV per atom."]}}